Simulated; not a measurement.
{"film": "amorphous In–Ga–Zn oxide (In:Ga:Zn = 2:1:3)", "defect": "an oxygen vacancy", "method": "Plane-wave PAW DFT in VASP 6.6.1, with the potentials In_d, Ga_d_GW, Zn, O and H, at 450 eV, in a periodic amorphous cell of about 72 metal atoms, made self-consistent at the one k-point (¼, ¼, ¼). Each run begins with a rough one in PBEsol, which in a charged cell gives a BRMIX warning, as it starts from neutral atoms. Every run is a single point at a structure that r²SCAN relaxed in our DFT code, in a cell that a learned potential had quenched. A defect's structure is a minimum from a search about one site. It needn't be the lowest there, nor its charge the stable one. The cell has one defect for about 100 O, and a uniform background cancels any charge. Its O are matched to the perfect film's by the least movement, which also names any vacant site, and a distance from the defect is from the nearest of that site and its H. r²SCAN and LAK are meta-GGAs, and HSE06 is a screened hybrid. A quadrupole coupling, as NMR sees it, is C_Q = eQV_zz/h, where V_zz is the largest principal value in size of the electric field gradient at the nucleus, with the atoms at rest and no spin. η is that tensor's asymmetry, from 0 to 1, and near 1 the sign of C_Q means little. Q is 2.85783 for ²H, −25.58 for ¹⁷O, 772 for ¹¹⁵In, 107 for ⁷¹Ga and 122 for ⁶⁷Zn, in mb (Pyykkö, Mol. Phys. 116, 1328, 2018), the last good to 8%. The cores are frozen, so their polarisation is left out. The atoms described are any H, any hydroxyl's O, the nearest metal to any H on metal and, where electrons are trapped, the nearby metal or pair of metals whose spheres gain most s electrons in r²SCAN. Beside an H, those must also match the metals that hold the electrons in our DFT code. If that leaves no O or no metal, the most changed one is added, which is that within 4 Å whose 1s level the defect moves most, up or down. In, Ga and Zn count as bonded to O within 2.65, 2.35 and 2.5 Å, and to H within 2.45, 2.2 and 2.25, and H to O within 1.3.", "film's_making": "The film is modelled by 7 cubic, periodic and stoichiometric cells of 162 atoms, with no surface and no hydrogen of their own. A learned potential cooled each from a melt, at 10 K/ps from 1,900 to 700 K, at no pressure. 3 more of this film's cells were dropped for beginning to crystallise. r²SCAN relaxed the cells to zero pressure, though a cube keeps a shear stress of about 1 GPa, and aged them: it put a vacancy (neutral, and +2) or a proton at each O, or a hydride beside each metal atom, relaxed, undid that and relaxed again, and kept any form that was over 0.04 eV lower with no O–O or metal–metal bond. A wider search can still find lower ones. A sputtered or ALD film isn't made so, and its structure may differ.", "known_errors": "Against PySCF's r²SCAN with all electrons in 11 small molecules, the gradients at In, Ga and Zn were on average 10 to 12% too small with the usual potentials, and 2 to 4% with semicore ones, which free the next s and p shells. With either they were about 4% too small at O, and 3% too large at H. In four cells of amorphous InGaZnO₄, semicore potentials raised In's by 10%, Ga's by 9% and Zn's by 4%. No value here is corrected for that. In five defects' cells with the usual potentials, a cutoff of 600 eV or four k-points moved an element's in r²SCAN by under 1% on average. No larger cell was tried, and no second code has repeated a film.", "lab_check": "Against seven measured couplings of Zn, Ga and O in crystalline oxides and hydroxides, r²SCAN's median miss was 20%, which misses our bar of 15%, LAK's 20% and HSE06's 18%. r²SCAN's were 20 to 26% too small at three Ga, 43% at the one Zn, and up to 17% too large at three O. With semicore potentials, which we tried afterwards, its median miss was 18%. We found none at In or H, or in a film.", "series": "Quadrupole couplings: oxygen vacancies in amorphous In–Ga–Zn oxide (In:Ga:Zn = 2:1:3)", "cell": {"name": "cell 2, site 126", "atoms_with_no_defect": "In24 Ga12 Zn36 O90", "side_Å": 12.63, "film's_density_g/cm³": 6.06}, "charge": "0", "metals_about_the_vacant_site_in_the_perfect_film": "In2Zn2", "atoms_within_4_Å_of_the_defect_or_described_below,_by_their_numbers_in_this_cell,_xyz_in_Å": "the vacant site: 0.00 0.00 0.00; Zn 65: -0.80 -0.78 1.16; In 8: 0.98 -1.12 -0.72; O 151: -1.92 0.87 1.10; In 19: -0.92 2.17 -0.36; Zn 36: 1.54 0.94 1.65; O 114: 0.60 1.96 -1.78; O 81: 0.62 -0.51 2.60; O 100: 2.80 0.63 0.23; O 143: 0.20 2.40 1.65; O 77: -0.29 -0.53 -3.07; O 119: -1.71 -2.45 1.56; O 85: 2.55 -2.11 0.68; O 101: -1.98 1.77 -2.13; O 105: 2.45 -0.94 -2.18; O 153: 0.68 -3.26 -1.15; Zn 52: -1.45 2.06 2.68; Zn 55: 1.74 -2.18 2.44; Zn 57: -0.70 -3.69 0.30; In 12: -1.82 -1.83 -2.76; O 147: -2.43 -2.75 -0.99; Ga 26: 3.58 0.55 -1.64", "about_this_form": ["In r²SCAN this form's highest filled level lies 0.3 to 0.7 eV under the conduction edge. "], "nuclei": [{"nucleus": "¹⁷O of atom 101", "is": "the most changed O within 4 Å", "neighbours_(and_how_many_O_each_metal_has)": "In at 2.00 Å (6 O), In at 2.10 Å (6 O), In at 2.10 Å (5 O)", "from_the_defect_Å": 3.4, "in_the_perfect_film": "In at 2.03 Å (6 O), In at 2.19 Å (6 O), In at 2.20 Å (6 O), In at 2.35 Å (5 O)", "moved_from_there_Å": 0.76, "in_the_perfect_film_in_r²SCAN": {"C_Q_MHz": -1.65, "η": 0.76}, "C_Q_MHz": {"r²SCAN": 5.03, "LAK": 4.54, "HSE06": 5.37}, "η": {"r²SCAN": 0.35, "LAK": 0.39, "HSE06": 0.34}}, {"nucleus": "¹¹⁵In of atom 8", "is": "a metal with a share of the trapped electrons", "neighbours": "O at 2.08, 2.20 and 2.32 Å; nearest metal Zn at 2.61 Å", "from_the_defect_Å": 1.65, "in_the_perfect_film": "O at 2.01, 2.03, 2.08, 2.29 and 2.32 Å; nearest metal Zn at 3.03 Å", "moved_from_there_Å": 0.44, "s_electrons_gained_in_r²SCAN": 0.17, "in_the_perfect_film_in_r²SCAN": {"C_Q_MHz": 258, "η": 0.75}, "C_Q_MHz": {"r²SCAN": -446, "LAK": -461, "HSE06": -472}, "η": {"r²SCAN": 0.27, "LAK": 0.27, "HSE06": 0.28}}], "other_atoms_within_4_Å": {"columns": "the atom (and its neighbours), its distance from the defect in Å, C_Q in MHz in the perfect film in r²SCAN, the same here in r²SCAN, LAK and HSE06, and η here in r²SCAN", "rows": ["Zn 65 (3 O, was 4 O) 1.61 -21.9 -12.5 -12.3 -12.7 0.70", "O 151 (In2Zn2) 2.38 -1.48 2.52 2.39 2.59 0.57", "In 19 (5 O, was 6 O) 2.39 211 -139 -137 -147 0.35", "Zn 36 (4 O) 2.45 -21.7 24.9 25.4 25.1 0.53", "O 114 (In2Ga) 2.71 4.87 3.68 3.42 3.92 0.33", "O 81 (InZn3) 2.72 -1.87 -2.27 -2.09 -2.45 0.73", "O 100 (InGaZn2) 2.88 -3.01 -3.46 -3.38 -3.50 0.49", "O 143 (In2Zn2) 2.92 3.10 -3.28 -3.12 -3.47 0.75", "O 77 (In2Zn, was In3Zn) 3.13 4.55 -4.84 -4.57 -5.11 0.82", "O 119 (InZn3) 3.37 -2.63 -2.57 -2.47 -2.69 0.31", "O 85 (In2Zn2) 3.38 -1.30 -1.05 -0.98 -1.13 0.63", "O 105 (In2GaZn) 3.41 2.61 -2.38 -2.28 -2.51 0.87", "O 153 (In2Zn2) 3.52 -2.79 -1.97 -1.75 -2.14 0.93", "Zn 52 (4 O) 3.68 13.1 19.6 20.0 19.7 0.16", "Zn 55 (5 O) 3.71 16.1 16.7 17.0 16.9 0.54", "Zn 57 (5 O, was 4 O) 3.77 -18.7 -17.0 -17.4 -17.7 0.16", "In 12 (5 O) 3.78 279 -267 -266 -284 0.41", "O 147 (In2Zn2, was In2Zn) 3.80 -4.41 3.32 3.14 3.54 0.93", "Ga 26 (5 O) 3.98 -16.7 -15.4 -15.5 -16.1 0.54"]}, "run_times": ["r²SCAN ground state, with core levels and field gradients, in VASP, 2 runs (161 to 162 atoms): 750 to 1,687 s each on 16 vCPUs (AMD EPYC, Intel Xeon).", "LAK ground state, with core levels and field gradients, in VASP (161 atoms): 978 s on 16 vCPUs (AMD EPYC).", "HSE06 ground state, with core levels and field gradients, in VASP (161 atoms): 2,649 s on 16 vCPUs (Intel Xeon)."]}